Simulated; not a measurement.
{"formula": "CeSnOS2", "space_group": "P4/nmm", "property": "Bader charges", "method": {"name": "r²SCAN, with Bader's analysis of the density", "program": "our DFT code", "known_error": "In our tests on over 100 crystals, our DFT code's and VASP's mean charges of an element differed by 0.01 e in the median, and by about 0.3 e at most, in perchlorates, where our DFT code's match a calculation with all the electrons."}, "notes": ["Sites are numbered by element in the order of the structure's list, and are given only where an element's atoms differ by 0.05 e or more.", "A Bader charge is not an oxidation state: in a salt it's usually smaller, and in an alloy it also counts how the atoms share the space.", "Our own script averages the atoms' charges, and gives any maximum of the density on a bond between two like atoms of a non-metal or metalloid to those atoms.", "Electrons between the atoms, as in an electride, count as an atom's unless the density has a maximum there.", "The values leave out spin–orbit coupling.", "The remaining notes are on the crystal's structure and ground state.", "r²SCAN leaves the 4f electron of trivalent Ce at the Fermi level, which can make an insulator a metal. A partly filled 4f shell has several states in r²SCAN, and a calculation can end in one that is up to 0.1 eV per atom above the lowest.", "r²SCAN can give a metal moments that are too large, or that the real one lacks, and can choose the wrong order."], "caution": "The crystal's structure or ground state is in some doubt; see the notes after the results.", "structure": {"origin_choice": 2, "cell": {"a": 3.895, "c": 13.598}, "sites": [["Ce", "2c", 0.25, 0.25, 0.0945], ["Sn", "2c", 0.25, 0.25, 0.623], ["O", "2a", 0.75, 0.25, 0], ["S", "2c", 0.25, 0.25, 0.3894], ["S", "2c", 0.25, 0.25, 0.8101]], "relaxed_in": "r²SCAN", "starting_structure": "a calculated one, made by putting other elements into a structure from the Materials Project or the Crystallography Open Database and relaxing it with the learned potential PET-OMat"}, "values": {"mean_charges_e": {"Ce": 2.17, "Sn": 1.24, "O": -1.26, "S": -1.07}, "charges_of_unlike_sites_e": {"S1": -0.98, "S2": -1.17}, "mean_basin_volumes_Å3": {"Ce": 17.5, "Sn": 19.8, "O": 11.5, "S": 27.2}}, "ground_state": {"method": "r²SCAN", "program": "our DFT code", "energy_above_hull_meV_per_atom": 10, "magnetic_order": "ferromagnetic", "kind_of_order_is_decided_in_this_method": false}, "notes_on_the_results": {"notes": ["The remaining notes are on the crystal's structure and ground state.", "The magnetic order is undecided, since the lowest states are too close to rank with confidence."]}, "run_times": {"this_property": ["Our DFT code, r²SCAN single point with Bader charges (10 atoms, 462 k-points, spin-polarised): 36 s on 16 vCPUs (Intel Xeon)."]}}